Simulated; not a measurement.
{"formula": "KBiP4O12", "space_group": "P2_1", "property": "effective masses", "method": {"name": "r²SCAN without spin–orbit coupling or phonons, as the bare bands' conductivity masses, averaged over each edge's carriers at 300 K", "program": "The DFT code and BoltzTraP2 26.3.1"}, "notes": ["A carrier's mass is the harmonic mean over directions.", "The distance to the next band is the least at one k-point, among the states within 0.1 eV of the edge.", "Spin–orbit coupling on its heavy atoms can change the masses markedly.", "Coordinates of k are in the reciprocal axes of the conventional cell.", "The remaining notes are on the crystal's structure and ground state.", "With spin–orbit coupling a gap in r²SCAN is usually too narrow, so it needn't be nearer the real one than the gap without."], "caution": "Some of these results are doubtful; see the notes after them.", "values": {"electron_mass_mₑ": 2.5, "electron_masses_by_direction_mₑ": {"at 6° from [10−1]": 1.7, "along b": 2.4, "at 11° from [101]": 4.9}, "electron_density_of_states_mass_mₑ": 5.4, "effective_density_of_conduction_states_at_300_K_per_cm3": 3.2e+20, "conduction_bottom_at": "near k = (0, 0.39, 0.5)", "distance_to_the_next_conduction_band_eV": 0.0, "hole_mass_mₑ": 4.9, "hole_masses_by_direction_mₑ": {"along b": 3.2, "at 10° from the normal to the ab plane": 4.2, "at 10° from a": 15}, "hole_density_of_states_mass_mₑ": 5.8, "effective_density_of_valence_states_at_300_K_per_cm3": 3.5e+20, "valence_top_at": "near k = (0.3, 0, 0.1)", "distance_to_the_next_valence_band_eV": 0.02}, "structure": {"cell": {"a": 7.272, "b": 8.462, "c": 7.969, "beta": 91.81}, "sites": [["K", "2a", 0.2334, 0.0031, 0.2801], ["Bi", "2a", 0.2634, 0.3167, 0.7573], ["P", "2a", 0.0653, 0.9461, 0.9012], ["P", "2a", 0.1177, 0.5767, 0.4003], ["P", "2a", 0.4015, 0.7458, 0.899], ["P", "2a", 0.4987, 0.4718, 0.3775], ["O", "2a", 0.034, 0.7313, 0.3503], ["O", "2a", 0.0396, 0.4402, 0.2777], ["O", "2a", 0.0681, 0.4162, 0.9644], ["O", "2a", 0.1042, 0.5219, 0.5763], ["O", "2a", 0.1828, 0.0891, 0.9281], ["O", "2a", 0.189, 0.7923, 0.8768], ["O", "2a", 0.3272, 0.5862, 0.3482], ["O", "2a", 0.3312, 0.0712, 0.6129], ["O", "2a", 0.4243, 0.5887, 0.8198], ["O", "2a", 0.4604, 0.7718, 0.0784], ["O", "2a", 0.4708, 0.3645, 0.5227], ["O", "2a", 0.4886, 0.3765, 0.2049]], "relaxed_in": "r²SCAN", "starting_structure": "a calculated one from the Materials Cloud three-dimensional crystals database, as copied in the data set Massive Atomic Diversity"}, "ground_state": {"method": "r²SCAN", "program": "dft", "energy_above_hull_meV_per_atom": 0, "magnetic_order": "none"}, "notes_on_the_results": {"notes": ["HSE06 puts the conduction bottom at zone-boundary point k = (0.5, 0, −0.5), so the electrons' masses may differ from these.", "The remaining notes are on the crystal's structure and ground state.", "Without spin–orbit coupling, a wide gap in r²SCAN of an oxide of Bi is typically within about 10% of the measured edge of absorption."], "on_the_method": {"known_error": "We have no test on bands as narrow as its holes', whose masses depend strongly on the functional, and whose real carriers often hop as small polarons."}}, "run_times": {"this_property": ["r²SCAN single point with band energies, 5 runs (36 atoms, 24 k-points): from 24 s (bands at 40 k-points) to 2.4 min (bands at 320 k-points) on 16 vCPUs (AMD EPYC), summing to 7.5 min.", "r²SCAN single point with band energies (36 atoms, 24 k-points, bands at 2 k-points): 30 s on 4 vCPUs (AMD EPYC).", "BoltzTraP2, band interpolation and Boltzmann transport (36 atoms, 10 bands, 513 irreducible k-points): 4 s on 4 vCPUs (Intel Xeon).", "Together these used 2.0 vCPU-hours."]}}